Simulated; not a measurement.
{"formula": "C13H10BrNO", "space_group": "P-1", "property": "Bader charges", "method": {"name": "r²SCAN+rVV10, with Bader's analysis of the density", "program": "our DFT code", "known_error": "In our tests on over 100 crystals, our DFT code's and VASP's mean charges of an element differed by 0.01 e in the median, and by about 0.3 e at most, in perchlorates, where our DFT code's match a calculation with all the electrons."}, "notes": ["Sites are numbered by element in the order of the structure's list, and are given only where an element's atoms differ by 0.05 e or more.", "A Bader charge is not an oxidation state: in a salt it's usually smaller, and in an alloy it also counts how the atoms share the space.", "Our own script averages the atoms' charges, and gives any maximum of the density on a bond between two like atoms of a non-metal or metalloid to those atoms.", "The remaining notes are on the crystal's structure and ground state.", "In a crystal of molecules, the gap in r²SCAN+rVV10 was typically 35 to 45% narrower than by G₀W₀ in our tests."], "structure": {"cell": {"a": 5.361, "b": 7.397, "c": 13.789, "alpha": 104.55, "beta": 100.84, "gamma": 90.07}, "sites": [["C", "2i", 0.0203, 0.4236, 0.1582], ["C", "2i", 0.0762, 0.5, 0.6728], ["C", "2i", 0.1394, 0.5929, 0.7755], ["C", "2i", 0.1498, 0.6102, 0.3652], ["C", "2i", 0.2043, 0.9861, 0.6582], ["C", "2i", 0.2047, 0.0901, 0.7572], ["C", "2i", 0.2454, 0.533, 0.1964], ["C", "2i", 0.3126, 0.6259, 0.2993], ["C", "2i", 0.3788, 0.018, 0.1868], ["C", "2i", 0.3804, 0.1193, 0.2864], ["C", "2i", 0.4119, 0.881, 0.6357], ["C", "2i", 0.4123, 0.0852, 0.8334], ["C", "2i", 0.4253, 0.7715, 0.5303], ["H", "2i", 0.0315, 0.6467, 0.9224], ["H", "2i", 0.0394, 0.7237, 0.5012], ["H", "2i", 0.0416, 0.9911, 0.599], ["H", "2i", 0.0464, 0.1745, 0.7745], ["H", "2i", 0.2044, 0.5076, 0.6217], ["H", "2i", 0.2183, 0.0201, 0.1263], ["H", "2i", 0.2203, 0.2015, 0.3042], ["H", "2i", 0.315, 0.6782, 0.8035], ["H", "2i", 0.3707, 0.5492, 0.1456], ["H", "2i", 0.4862, 0.7122, 0.3279], ["O", "2i", 0.3694, 0.26, 0.497], ["N", "2i", 0.1955, 0.7096, 0.4686], ["Br", "2i", 0.4075, 0.2271, 0.9684]], "relaxed_in": "r²SCAN+rVV10", "starting_structure": "a measured one from the Crystallography Open Database"}, "values": {"mean_charges_e": {"C": 0.11, "H": 0.12, "O": -1.24, "N": -1.32, "Br": -0.09}, "charges_of_unlike_sites_e": {"C1": -0.04, "C2": -0.04, "C3": -0.04, "C4": 0.36, "C5": -0.04, "C6": 0.02, "C7": -0.05, "C8": -0.02, "C9": 0.01, "C10": -0.02, "C11": -0.03, "C12": -0.13, "C13": 1.51, "H1": 0.05, "H2": 0.47, "H3": 0.07, "H4": 0.1, "H5": 0.08, "H6": 0.08, "H7": 0.1, "H8": 0.06, "H9": 0.05, "H10": 0.1}, "mean_basin_volumes_Å3": {"C": 10.2, "H": 5.7, "O": 17.9, "N": 13.6, "Br": 36.1}}, "ground_state": {"method": "r²SCAN+rVV10", "program": "our DFT code", "energy_above_hull_meV_per_atom": 227, "magnetic_order": "none"}, "run_times": {"this_property": ["Our DFT code, r²SCAN+rVV10 single point with Bader charges (52 atoms, 96 k-points): 50 s on 16 vCPUs (Intel Xeon)."]}}